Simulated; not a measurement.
{"material": "amorphous B₄₅N₄₀H₁₀C₅ at 2.497 g/cm³", "nominal_atomic_percent": {"B": 45.0, "C": 5.0, "H": 10.0, "N": 40.0}, "how_its_cells_were_made": "Learned potentials (NEPs) cooled 6 melts of about 108 atoms (starting temperature 3800 to 4000 K) at 8.3 to 35 K/ps, at the stated density. Of several coolings of each, the amorphous one of lowest energy was annealed by the learned potential PET-MAD. The amorphous ones were 6 from NEP89. VASP, in r²SCAN+rVV10 without spin, then relaxed each glass's atoms at 0 K. Springs hindered gas molecules from forming while it was hot. The density is an input. So fast a quench leaves far more dangling bonds than a real film has, and the composition may really crystallise or unmix.", "cell": "Number 4 of 6. One cell's values scatter about the glass's.", "atoms_in_the_cell": {"B": 48, "C": 5, "H": 11, "N": 43}, "structure": {"method": "A learned potential's quench, last relaxed in r²SCAN+rVV10 by our DFT code.", "cubic_cell_side_angstrom": 9.256, "positions_angstrom": {"B": [[6.55, 6.16, 2.54], [2.31, 2.64, 1.52], [5.05, 0.52, 4.72], [7.1, 8.66, 7.13], [3.63, 6.8, 8.24], [2.91, 6.35, 6.13], [4.91, 2.33, 1.16], [3.56, 2.55, 3.36], [1.35, 4.34, 4.99], [0.75, 7.56, 5.83], [5.26, 4.81, 0.76], [9.1, 6.34, 2.64], [8.46, 2.92, 5.28], [8.06, 3.93, 2.67], [1.47, 2.7, 7.61], [1.33, 4.56, 2.36], [1.88, 0.19, 7.73], [3.05, 5.65, 3.69], [5.6, 3.88, 2.88], [3.09, 3.9, 6.12], [6.89, 0.14, 0.18], [6.4, 4.52, 6.82], [1.38, 5.31, 7.44], [2.91, 4.82, 0.15], [8.68, 1.05, 8.23], [7.61, 8.25, 2.11], [3.08, 8.57, 5.6], [3.55, 1.52, 6.46], [6.9, 5.2, 4.61], [0.19, 8.62, 3.49], [8.55, 1.34, 1.8], [5.54, 6.6, 6.38], [2.29, 7.71, 2.79], [3.55, 8.9, 0.53], [6.98, 1.86, 3.77], [5.43, 7.37, 0.86], [1.46, 2.56, 4.88], [8.77, 4.31, 6.97], [5.47, 0.37, 2.28], [4.82, 3.35, 8.21], [5.95, 2.35, 6.07], [4.43, 4.3, 5.08], [7.98, 6.28, 6.44], [0.11, 7.14, 8.38], [1.77, 0.92, 2.94], [4.51, 7.51, 3.75], [1.48, 1.14, 0.3], [9.01, 0.5, 5.77]], "C": [[3.86, 0.37, 1.93], [9.0, 4.39, 5.35], [0.62, 3.95, 7.91], [4.24, 7.7, 0.05], [2.24, 6.02, 8.62]], "H": [[6.48, 7.53, 4.19], [8.41, 7.69, 8.84], [3.81, 5.51, 4.7], [1.21, 7.11, 0.91], [3.73, 1.63, 8.87], [5.79, 1.47, 1.52], [0.88, 0.53, 3.64], [5.42, 8.52, 8.36], [0.27, 3.98, 8.94], [1.16, 8.52, 7.59], [5.31, 1.34, 8.51]], "N": [[3.41, 6.82, 3.04], [8.16, 5.62, 5.07], [2.82, 0.33, 6.57], [5.51, 3.6, 1.49], [4.57, 3.52, 3.8], [0.89, 1.46, 8.18], [7.06, 2.45, 5.12], [2.17, 7.43, 5.6], [7.83, 6.88, 2.38], [1.93, 4.83, 3.63], [6.79, 7.34, 6.51], [1.14, 6.75, 9.22], [8.03, 1.03, 0.28], [2.83, 2.72, 6.97], [8.49, 0.0, 2.5], [2.67, 9.09, 2.61], [5.96, 0.84, 3.61], [5.81, 7.02, 3.62], [0.16, 6.69, 6.94], [4.31, 4.55, 8.88], [9.16, 4.82, 2.35], [2.45, 0.25, 9.13], [0.24, 1.89, 5.39], [5.73, 5.15, 5.59], [3.66, 1.95, 1.92], [7.57, 5.06, 7.33], [6.26, 9.1, 8.2], [4.66, 2.04, 8.93], [4.17, 6.65, 6.86], [2.37, 2.0, 3.9], [8.24, 0.35, 7.01], [2.19, 5.05, 6.21], [4.23, 8.6, 4.71], [4.85, 1.49, 5.79], [0.88, 7.37, 2.93], [0.01, 8.56, 5.01], [1.14, 1.68, 1.64], [5.82, 3.27, 7.21], [5.77, 6.04, 1.26], [2.25, 4.06, 1.24], [6.79, 4.68, 3.23], [7.9, 2.45, 2.69], [6.32, 8.6, 1.38]]}}, "density": {"method": "It's an input.", "g_per_cm3": 2.5}, "pressure": {"method": "The static pressure at that density, in r²SCAN+rVV10 by our DFT code.", "known_error": "It was within 1.5 GPa of VASP's in 19 films. It depends on the quench, and isn't a prediction of a deposited film's stress.", "gpa": 1.7}, "thermal_conductivity": {"method": "Calculated by the harmonic theory of Allen and Feldman, in r²SCAN+rVV10 without spin, by our plane-wave PAW DFT code. That relaxed the cell's atoms again at its volume, to 0.003 eV/Å, and found its force constants by perturbation theory, at 500 eV and the k-point (¼, ¼, ¼). They were interpolated to 4×4×4 wavevectors, with the long-ranged forces of the Born charges. A mode's diffusivity sums its couplings to the others by the heat flux, and we gave that sum's delta function a Gaussian's standard deviation of 2.4 meV, which is four spacings of the lower half of the modes. The modes have Bose–Einstein statistics, and the structure is frozen at every temperature. Anharmonicity, the long free paths of sound waves, any electrons' heat and a film's interfaces are left out.", "known_error": "It failed its check, and can read far too low. For 17 films of silicon nitride, silicon and carbon at room temperature, it gave a median 0.7 of the measured value, and 0.4 to 1.0 for eight in ten. It told them apart no better than one constant does. Hydrogenated silicon came out at a third of the measured value, and a bulk diamond-like carbon at under a tenth. Three carbon films read 0.8 to 1.5 at room temperature, and 0.4 to 0.9 at 100 K.", "cautions": ["Some of these results are doubtful; see the notes after them."], "at_300_k_w_per_m_k": 1.64, "along_x_y_and_z_at_300_k_w_per_m_k": [1.8, 1.72, 1.39], "by_temperature_w_per_m_k": {"100 K": 0.433, "150 K": 0.772, "200 K": 1.1, "250 K": 1.39, "300 K": 1.64, "400 K": 2.01, "500 K": 2.27, "600 K": 2.44}, "notes_on_the_results": {"cautions": ["In this cell, halving or doubling the Gaussian changes the value at 100 K by 26%."]}}, "dielectric_response": {"method": "Perturbation theory in r²SCAN+rVV10 by our DFT code, on a shifted 2×2×2 mesh, with the ions' part from the harmonic modes at Γ. One soft mode can dominate that part in a cell.", "known_error": "These weren't checked against measurements, and defect levels in a quenched cell's gap can inflate them. In 16 cells the electronic constant was a median 7% above that of a method in VASP, and the static one 11%.", "electronic_dielectric_constant": 4.94, "static_dielectric_constant": 7.88, "mean_born_charges_e": {"B": 2.03, "C": -1.06, "H": 0.02, "N": -2.15}}, "run_times": ["r²SCAN+rVV10 relaxation, perturbation theory with a field and Allen–Feldman sums in our DFT code (107 atoms): 389 s on 16 vCPUs (AMD EPYC)."]}